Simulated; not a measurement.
{"formula": "Nb3Cu4Si4", "space_group": "Immm", "property": "relaxed structure and formation energy", "method": {"name": "r²SCAN", "program": "dft", "known_error": "On alloys and other crystals with few anions or none in our tests, it missed measured formation enthalpies by 0.05 eV per atom and volumes by 1.5% on average. Its competing phases and elements may have used any of our builds. Put on one zero, their energies agreed within 0.13 meV per atom in nine of ten, but about one magnetic run in fifty ended in another state."}, "notes": ["A learned potential took the relaxation's first steps, and DFT finished it. No distortion of lower symmetry was looked for, except any that an order of spins or orbitals brings, so the crystal may be unstable against one.", "The hull is built from a list of measured and predicted phases of these elements, in the same method. Most of those were relaxed by a learned potential and then loosely by DFT, which in a few left the potential's cell as it was.", "In our tests the cohesive energies of 22 transition metals missed by 0.4 eV per atom on average, and a compound carries its elements' errors in proportion.", "The states at the Fermi level are averaged over about 0.1 eV.", "A label such as Nb1 counts that element's sites, in the structure's order.", "The formation energy is relative to bcc Nb, fcc Cu and diamond Si.", "Our list of phases has no other structure of this formula, so none was compared."], "values": {"formation_energy_eV_per_atom": -0.359, "energy_above_hull_meV_per_atom": 97, "cohesive_energy_eV_per_atom": 5.23, "band_gap_eV": 0.0, "states_at_fermi_level_per_eV_per_atom": 0.34, "unenhanced_sommerfeld_coefficient_mJ_per_K2_per_mol_of_atoms": 0.79, "density_g_per_cm3": 7.11, "volume_Å3_per_atom": 13.71, "magnetic_order": "none", "dimensions_of_bonding": 3, "is_polar": false, "nearest_neighbours_Å": {"Cu–Si": 2.29, "Nb–Si": 2.68}, "neighbours": {"Nb1": "6 Si (4 at 2.71 and 2 at 2.79 Å), 8 Cu at 3.11 Å and 4 Nb at 3.54 Å", "Nb2": "6 Si (4 at 2.68 and 2 at 2.77 Å), 6 Cu (4 at 2.80 and 2 at 2.94 Å) and 3 Nb (1 at 2.97 and 2 at 3.54 Å) [2 more Si at 3.47 Å]", "Cu": "4 Si (1 at 2.29, 2 at 2.31 and 1 at 2.40 Å), 3 Cu (1 at 2.47 and 2 at 2.82 Å) and 5 Nb (2 at 2.80, 1 at 2.94 and 2 at 3.11 Å)", "Si1": "2 Cu at 2.29 Å, 1 Si at 2.48 Å and 6 Nb (4 at 2.68 and 2 at 2.71 Å)", "Si2": "6 Cu (4 at 2.31 and 2 at 2.40 Å) and 3 Nb (2 at 2.77 and 1 at 2.79 Å)"}, "lowest_mixture_of_other_formulas": [{"formula": "NbCuSi", "space_group": "P4/nmm", "share_of_atoms": 0.614, "formation_energy_eV_per_atom": -0.526, "structure_is_from": "OQMD"}, {"formula": "NbCuSi2", "space_group": "P4/nmm", "share_of_atoms": 0.273, "formation_energy_eV_per_atom": -0.454, "structure_is_from": "Alexandria"}, {"formula": "Cu4Si", "space_group": "P2_13", "share_of_atoms": 0.114, "formation_energy_eV_per_atom": -0.081, "structure_is_from": "our own calculations"}], "energy_above_that_mixture_meV_per_atom": 97}, "structure": {"cell": {"a": 3.713, "b": 6.421, "c": 12.651}, "sites": [["Nb", "2a", 0, 0, 0], ["Nb", "4j", 0.5, 0, 0.3828], ["Cu", "8l", 0, 0.308, 0.3286], ["Si", "4h", 0, 0.1928, 0.5], ["Si", "4i", 0, 0, 0.2206]], "relaxed_in": "r²SCAN", "before_relaxation": {"source": "a calculated one from the Alexandria database", "space_group": "Immm", "cell": {"a": 3.739, "b": 6.478, "c": 12.753}, "sites": [["Nb", "2a", 0, 0, 0], ["Nb", "4j", 0.5, 0, 0.3831], ["Cu", "8l", 0, 0.3081, 0.3289], ["Si", "4h", 0, 0.1927, 0.5], ["Si", "4i", 0, 0, 0.221]]}}, "notes_on_the_results": {"notes": ["No lower state came from starting with parallel or opposed spins."]}, "run_times": {"relaxation_and_ground_state": ["The learned potential PET-MAD, first guess at the structure, which DFT may not use (11 atoms): 15 s on 4 vCPUs (AMD EPYC).", "r²SCAN single point, 9 runs (11 atoms): from 7 s (72 k-points, spin-polarised) to 31 s (648 k-points) on 4 vCPUs, summing to 2.3 min.", "r²SCAN single point, 3 runs (22 atoms, spin-polarised, light settings): from 13 s to 16 s (both of those: 144 k-points) on 16 vCPUs, summing to 43 s.", "r²SCAN relaxation (11 atoms, 240 k-points, 5 steps): 9 s on 16 vCPUs (Intel Xeon).", "r²SCAN single point with band energies (11 atoms, 288 k-points, bands at 263 k-points): 9 s on 16 vCPUs (Intel Xeon).", "Together these used 27 vCPU-minutes."]}}